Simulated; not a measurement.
{"formula": "Ti2CoCu", "space_group": "Fm-3m", "property": "optical response and colour of a metal", "method": {"name": "r²SCAN", "program": "dft", "known_error": "In our tests on 21 metals, its reflectance near 633 nm missed the measured one by 4 percentage points in the median, but by 19 to 28 in copper, TiN and AuAl₂, and in an earlier test by 38 in VN."}, "notes": ["The spectrum is that of independent particles, without local fields or spin–orbit coupling. The free electrons' damping isn't calculated, but taken as 0.1 eV. The transitions between bands are smeared by 0.1 eV, and their lifetimes, which would smooth peaks and dips, are left out.", "A reflectance is a flat surface's at normal incidence, and the colour is that of its mirror reflection in daylight. They and ε are means over polarisations. The film is free-standing and has that mean ε, and the sunlight is AM1.5G. The sphere is far smaller than the wavelength, and a value for a range is a mean over photon energy. The dip is the lowest clear local minimum from 390 to 750 nm, and its place is only rough.", "r²SCAN puts the filled d bands of Cu too high, so any transitions from them begin too low, in a true metal by some tenths of an eV. These are the figures of the magnetic order that is given, and can change much with that order. The plasma energy and colour can be far off if the moments are false.", "The lowest plasmon is taken as the first energy at which ε₁ rises through zero with an ε₂ under 2, or under 5 if that zero is sharp. The strongest peak of energy loss can lie far higher.", "The remaining notes are on the crystal's structure and ground state.", "r²SCAN puts the magnetic metals Cr, Fe and Co too low in energy beside many of their compounds, so one that has been made can seem unstable, most of all where that element is among its competing phases.", "r²SCAN can give a metal moments that are too large, or that the real one lacks, and can choose the wrong order."], "values": {"unscreened_plasma_energy_of_free_electrons_eV": 4.0, "lowest_plasmon_eV": 7.76, "interband_onset_eV": null, "reflectance_percent": {"450 nm": 46, "550 nm": 44, "633 nm": 44, "650 nm": 43}, "permittivity_at_633_nm": {"ε1": 4.5, "ε2": 14}, "dip_in_reflectance": {"wavelength_nm": 570, "reflectance_percent": 43}, "interband_ε2": {"0.5 eV": 64, "0.75 eV": 49, "1 eV": 31, "1.25 eV": 23, "1.5 eV": 15, "2 eV": 14, "3 eV": 18, "5 eV": 8.4}, "colour_CIELAB": {"L*": 72, "a*": 0, "b*": -2, "C*": 2}, "sunlight_absorbed_by_an_opaque_piece_percent": 46, "daylight_through_a_10_nm_film_percent": 29, "absorption_of_a_small_sphere_in_water_um2_per_um3": {"400 to 700 nm": 13, "700 to 1350 nm": 7.3}, "mean_interband_ε2_from_800_to_2500_nm": 35}, "structure": {"cell": {"a": 6.059}, "sites": [["Ti", "8c", 0.25, 0.25, 0.25], ["Co", "4a", 0, 0, 0], ["Cu", "4b", 0.5, 0.5, 0.5]], "relaxed_in": "r²SCAN", "starting_structure": "a calculated one from the Alexandria database"}, "ground_state": {"method": "r²SCAN", "program": "dft", "energy_above_hull_meV_per_atom": 60, "magnetic_order": "ferrimagnetic"}, "notes_on_the_results": {"notes": ["The mean ε₁ first rises through zero at 1.66 eV, but with an ε₂ of 14 that is too damped to count as a plasmon. The lowest zero that is sharp, or has little loss, is the plasmon at 7.76 eV.", "Up to 8 eV, the mean ε₂ of the transitions between bands has local peaks of 19 at 3.2 eV and 12 at 5.4 eV. It is already over 1 at 0.3 eV, the lowest energy that is looked at, so no onset is given. A clear window, in which it stays under 1 just above the plasmon, is looked for only where the plasmon lies under 5 eV.", "The absorption of a small sphere of it in water has no strong, clear peak between 0.5 and 5 eV, but rises to 61 μm² per μm³ by 5 eV. The sphere's plasmon needs ε₁ near −3.5 and a small ε₂."]}, "run_times": {"this_property": ["r²SCAN single point with independent-particle optics (4 atoms, 16×16×16 k-mesh, 64 bands, k·p interpolation between the k-points, spin-polarised): 1.7 min on 4 vCPUs (Intel Xeon)."]}}